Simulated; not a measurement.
{"formula": "Co(VO)2(PO4)2", "space_group": "P2_1/c", "property": "surface energy and band edges", "of": {"face": "(0 1 0)", "termination": "half a plane of O, with V at 0.20 Å beneath it as cut"}, "method": {"name": "r²SCAN+U (U = 2.3 eV on Co and 1 eV on V) on a slab", "program": "dft", "known_error": "Magnets with a gap are untested, and on ten faces of other crystals ionisation energies were on average 0.8 eV too low in r²SCAN and 0.4 eV off in HSE06, and up to 1.7 and 1.1 too low. No slab in those tests had a U."}, "notes": ["The slab was started in the crystal's magnetic order, and no other was tried at the face.", "The moments are sizes, for each element's outermost atoms, however deep those lie. Each is within a sphere whose radius is about 0.4 of its atom's shortest bond, so a change in that bond at the face changes the value by that alone.", "The cut leaves half of one plane on each side, and a face that ends in a whole plane can have very different values.", "The cut breaks 8.6 V–O (2.04 to 2.26 Å) and 4.3 Co–O (2.07 Å) bonds per nm², for the two new faces together.", "The slab is bare and stoichiometric. A learned potential (PET-OMat) chose its cut and starting positions, from which r²SCAN+U relaxed it, with its middle held. A reconstruction may have been missed.", "The remaining notes are on the crystal's structure and ground state.", "In our tests on oxides, the gap in r²SCAN with a U missed measured ones by 0.5 eV on average, and was about as often too wide as too narrow.", "r²SCAN+U can choose the wrong magnetic order, or give one to a crystal that really has none."], "caution": "Some of these results are doubtful; see the notes after them.", "structure": {"cell": {"a": 6.341, "b": 7.333, "c": 7.349, "beta": 89.9}, "sites": [["Co", "2a", 0, 0, 0], ["V", "4e", 0.2592, 0.2203, 0.3304], ["P", "4e", 0.2512, 0.6218, 0.1253], ["O", "4e", 0.0572, 0.7502, 0.6199], ["O", "4e", 0.2245, 0.0055, 0.7923], ["O", "4e", 0.2334, 0.1628, 0.1135], ["O", "4e", 0.2617, 0.5089, 0.9519], ["O", "4e", 0.4434, 0.7451, 0.1448]], "relaxed_in": "r²SCAN+U (U = 2.3 eV on Co and 1 eV on V)", "starting_structure": "a calculated one from the Materials Project", "slab": {"atoms": 180, "thickness_A": 22.0, "surface_cell": {"a": 7.35, "b": 12.68, "gamma": 89.9}}}, "values": {"surface_energy_J_per_m2": 0.7, "ionisation_energy_eV": 5.93, "electron_affinity_eV": 4.17, "gap_at_face_eV": 1.77, "tensile_surface_stress_averaged_over_directions_N_per_m": 1.4, "outer_atoms_move_out_from_slab_middle_A": {"O": -0.01}, "moment_within_spheres_of_topmost_atoms_μB": {"V": 0.73, "Co": 2.52}, "their_moment_within_spheres_in_the_crystal_μB": {"V": 0.76, "Co": 2.61}}, "ground_state": {"method": "r²SCAN+U", "program": "dft", "energy_above_hull_meV_per_atom": 0, "magnetic_order": "antiferromagnetic"}, "notes_on_the_results": {"notes": ["A calculation of the band edges in HSE06 failed.", "In the slab's middle, the orbitals that have a U started from the crystal's own filling. Near its faces they went on from a thinner slab's, which had started from that too. The free atoms were slightly shaken. Some or all of the outer Co ions ended in another filling than the crystal's. The outer ions' other fillings weren't searched, and one may lie lower."]}, "run_times": {"this_property": ["The learned potential PET-OMat, first guess at the structure, which DFT may not use (60 atoms): 18 s on 4 vCPUs (AMD EPYC).", "The learned potential PET-OMat, screening and relaxations of candidate slabs, 6 runs: from 10 s (at most 96 atoms) to 35 min (at most 200 atoms, 11 faces) on 16 vCPUs, summing to 51 min.", "r²SCAN+U relaxation in a fixed cell, 8 runs (spin-polarised): from 2.4 min (60 atoms, 24 k-points, 6 steps) to 20 min (120 atoms, 6 k-points, cell with vacuum, 14 steps) on 16 vCPUs (AMD EPYC), summing to 82 min.", "r²SCAN+U single point, 10 runs (spin-polarised): from 31 s (60 atoms, 24 k-points) to 9.8 min (180 atoms, 12 k-points, cell with vacuum) on 16 vCPUs (AMD EPYC), summing to 31 min.", "r²SCAN+U single point with band energies, 3 runs (spin-polarised): from 23 s (60 atoms, 12 k-points, bands at 1 k-point) to 19 min (180 atoms, 12 k-points, bands at 17 k-points, cell with vacuum) on 16 vCPUs (AMD EPYC), summing to 33 min.", "HSE06 single point with band energies (60 atoms, 12 k-points, bands at 3 k-points, spin-polarised): 2.2 min on 32 vCPUs (AMD EPYC).", "HSE06 single point, with its SCF unconverged, 4 runs (120 atoms, spin-polarised, cell with vacuum): from 20 min (2 k-points) to 56 min (6 k-points) on 32 vCPUs, summing to 2.2 h.", "r²SCAN+U single point, with its SCF unconverged, 2 runs (180 atoms, 4 k-points, spin-polarised, cell with vacuum): 54 to 70 min each on 32 vCPUs (AMD EPYC).", "r²SCAN+U single point, out of memory (180 atoms, 4 k-points, spin-polarised, cell with vacuum): 13 s on 32 vCPUs (AMD EPYC).", "Together these used 192 vCPU-hours.", "These runs were for 4 cuts of its faces together."]}}